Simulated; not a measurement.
{"formula": "Hf2TiNi2Pd2P4", "space_group": "Pm", "property": "orbital make-up of the electronic states", "method": {"name": "r²SCAN, with Löwdin's projections of the states", "program": "our DFT code", "known_error": "In our tests on 61 crystals, our DFT code and VASP agreed within 0.05 eV on a centre and 1 point on a share nine times in ten, but another choice of orbitals often changes a share by 10 to 60% of itself, and typically moves a centre by 0.1 eV, or by 0.3 for an early metal's d and 0.7 for a metal's p."}, "notes": ["Our DFT code projects the states on free atoms' orbitals, made orthogonal by Löwdin's method, and our own script averages over energy, so counts and shares are approximate.", "A shell's centre is the mean energy of the middle 80% of its filled states, over all its element's atoms, and its marks are the means around their 10% and 90% points. Its count includes its share of the bonds, so a formally empty shell has one too.", "Energies are from the Fermi level, and states are counted down to −12 eV, or −17 for Hf 5d, Ti 3d and P 3p. A shell may have gaps between its marks, so its centre is a mean and needn't be a level. Weight in a distant band can pull a mark far out, and the centre too.", "Densities of states are of both spins, and are converged to about 5%, except beside narrow peaks and in dips. Those at the Fermi level are averaged over about 0.1 eV, so beside a steep edge they take in its tail.", "The rest of the states lies in shells that aren't named, such as most elements' outer s, or in no orbital, as between the atoms. Most metals' empty p shells aren't projected on, so their neighbours' counts and shares take in part of that weight.", "These states are calculated without spin–orbit coupling, which would split Hf 5d."], "values": {"filled_shells": {"Hf 5d": {"electrons_per_atom": 3.1, "centre_eV": -3.64, "lower_mark_eV": null, "upper_mark_eV": -0.9}, "Ti 3d": {"electrons_per_atom": 2.9, "centre_eV": -2.43, "lower_mark_eV": -6.6, "upper_mark_eV": -0.6}, "Ni 3d": {"electrons_per_atom": 8.9, "centre_eV": -2.68, "lower_mark_eV": -4.8, "upper_mark_eV": -1.1}, "Pd 4d": {"electrons_per_atom": 9.2, "centre_eV": -4.12, "lower_mark_eV": -6.2, "upper_mark_eV": -1.9}, "P 3p": {"electrons_per_atom": 3.8, "centre_eV": -4.64, "lower_mark_eV": -6.9, "upper_mark_eV": -1.4}}, "states_at_the_fermi_level_per_eV_per_atom": 0.14, "mean_states_per_eV_per_atom_in_ranges_from_the_fermi_level": {"−1.5 to 0 eV": 0.5, "−0.3 to 0 eV": 0.16, "0 to 0.3 eV": 0.38, "0 to 1.5 eV": 0.54}, "shares_at_the_fermi_level_percent": {"Ti 3d": 26, "Ni 3d": 22, "Hf 5d": 21, "P 3p": 18, "Pd 4d": 8, "the rest": 6}, "states_at_the_fermi_level_per_eV_per_atom_of_its_element": {"Hf 5d": 0.16, "Ti 3d": 0.39, "Ni 3d": 0.17, "Pd 4d": 0.063, "P 3p": 0.068}}, "structure": {"cell": {"a": 6.269, "b": 3.703, "c": 7.135, "beta": 90.6}, "sites": [["Hf", "1a", 0, 0, 0], ["Hf", "1b", 0.0638, 0.5, 0.6202], ["Ti", "1a", 0.5027, 0, 0.1426], ["Ni", "1a", 0.8954, 0, 0.3671], ["Ni", "1b", 0.1572, 0.5, 0.2534], ["Pd", "1a", 0.3893, 0, 0.7334], ["Pd", "1b", 0.6813, 0.5, 0.8752], ["P", "1a", 0.2749, 0, 0.4115], ["P", "1a", 0.7793, 0, 0.6684], ["P", "1b", 0.2915, 0.5, 0.9559], ["P", "1b", 0.7809, 0.5, 0.2126]], "relaxed_in": "r²SCAN", "starting_structure": "a calculated one from the Open Quantum Materials Database"}, "ground_state": {"method": "r²SCAN", "program": "our DFT code", "energy_above_hull_meV_per_atom": 37, "magnetic_order": "none"}, "notes_on_the_results": {"notes": ["Part of Hf 5d lies far down, among the s bands, which pull its lower mark down to −9.2 eV, so that isn't given as a value.", "Within 1.5 eV of the Fermi level the density of states, per eV and atom and averaged over about 0.1 eV, is highest (0.93) at −0.80 eV. Within 1.5 eV of the Fermi level it is lowest (0.12) at −0.05 eV."]}, "run_times": {"this_property": ["Our DFT code, r²SCAN single point with density of states (11 atoms, 300 k-points, 1,782-point k-mesh for the density of states): 1.7 min on 16 vCPUs (AMD EPYC)."]}}